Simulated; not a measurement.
{"formula": "MgMnGe", "space_group": "P4/nmm", "property": "magnetic ground state among collinear orders", "method": {"name": "r²SCAN", "program": "dft", "known_error": "On metals of V to Ni other than oxides and halides in our tests, it told rightly whether a magnet has a net moment or is an antiferromagnet in 82 of 96, made strong magnets' net moments 14% too large on average, and gave moments to 13 of 22 that have no magnetic order."}, "notes": ["The moments are spins alone, and a site's is that within a sphere whose radius is about 0.4 of its atom's shortest bond.", "r²SCAN can give a metal moments that are too large, or that the real one lacks, and can choose the wrong order.", "r²SCAN's large moments on Mn made several metals' volumes over 5% too large in our tests."], "caution": "Some of these results are doubtful; see the notes after them.", "values": {"magnetic_order": "antiferromagnetic", "kind_of_order_is_decided_in_this_method": true, "net_moment_μB_per_formula_unit": 0.0, "site_moments_μB": {"Mn": [3.58, -3.58]}, "list_of_orders": [{"order": "the ground state's order (spins opposed in all of the Mn–Mn pairs at 2.84 Å, none at 4.02 Å and none at 6.51 Å)", "energy_meV_per_magnetic_atom": -144}, {"order": "spins opposed in all of the Mn–Mn pairs at 2.84 Å, none at 4.02 Å and all at 6.51 Å", "energy_meV_per_magnetic_atom": -131}, {"order": "spins opposed in half of the Mn–Mn pairs at 2.84 Å, half at 4.02 Å and all at 6.51 Å", "energy_meV_per_magnetic_atom": -61}, {"order": "spins opposed in half of the Mn–Mn pairs at 2.84 Å, half at 4.02 Å and none at 6.51 Å", "energy_meV_per_magnetic_atom": -49}, {"order": "parallel spins", "energy_meV_per_magnetic_atom": 0}]}, "structure": {"origin_choice": 2, "cell": {"a": 4.012, "c": 6.538}, "sites": [["Mg", "2c", 0.25, 0.25, 0.3377], ["Mn", "2a", 0.75, 0.25, 0], ["Ge", "2c", 0.25, 0.25, 0.7557]], "relaxed_in": "r²SCAN", "starting_structure": "a measured one from the Crystallography Open Database"}, "measured": ["The measured magnetic order is antiferromagnetic, at 2 K, by neutron diffraction (Welter et al., Solid State Communications, 1998).", "The measured ordered moment of its Mn atoms is 3.3 ± 0.1 μB, if the moments lie in the basal plane, at 2 K, by neutron diffraction (quoted by Klosek et al., arXiv:cond-mat/0411436, 2004).", "A real order can be non-collinear, or repeat over a longer distance than any of the few arrangements that are calculated.", "An ordered moment that is measured by neutrons includes the orbital part, and in an antiferromagnet is lowered by zero-point fluctuations of the spins, while a calculated one is the spin within a sphere."], "ground_state": {"method": "r²SCAN", "program": "dft", "energy_above_hull_meV_per_atom": 0}, "notes_on_the_results": {"notes": ["By their coarse meshes of k-points, the list's energies can be several meV off.", "Spins are opposed in all of the Mn–Mn pairs at 2.84 Å and in none at 4.01 Å. The spins form alternating (100) layers, 2.0 Å apart.", "This is the lowest state found from eight collinear starts. The list's distances and energies, per Mn, are from rougher runs with fewer k-points, on the structure relaxed from parallel spins. With the two compared states relaxed and with the full k-points, this state lies 150 meV per Mn below parallel spins. The list leaves out further states, from −19.2 up."]}}